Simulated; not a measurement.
{"formula": "Fe2VSi", "space_group": "Fm-3m", "property": "magnetic ground state among collinear orders", "method": {"name": "r²SCAN", "program": "dft", "known_error": "On metals of V to Ni other than oxides and halides in our tests, it told rightly whether a magnet has a net moment or is an antiferromagnet in 82 of 96, made strong magnets' net moments 14% too large on average, and gave moments to 13 of 22 that have no magnetic order."}, "notes": ["The moments are spins alone, and a site's is that within a sphere whose radius is about 0.4 of its atom's shortest bond.", "r²SCAN can give a metal moments that are too large, or that the real one lacks, and can choose the wrong order."], "caution": "Some of these results are doubtful; see the notes after them.", "values": {"magnetic_order": "antiferromagnetic", "kind_of_order_is_decided_in_this_method": true, "net_moment_μB_per_formula_unit": 0.0, "site_moments_μB": {"Fe": [1.45, -1.45]}, "list_of_orders": [{"order": "the ground state's order (spins opposed in 1/3 of the Fe–Fe pairs at 2.79 Å)", "energy_meV_per_magnetic_atom": -74}, {"order": "spins opposed in 2/3 of the Fe–Fe pairs at 2.79 Å (1.0 μB on Fe)", "energy_meV_per_magnetic_atom": -11.4}, {"order": "Fe opposed to V (spins opposed in all of the Fe–V pairs at 2.42 Å and none of the Fe–Fe pairs at 2.79 Å) (0.7 μB on Fe and 0.3 μB on V)", "energy_meV_per_magnetic_atom": 0}]}, "structure": {"cell": {"a": 5.629}, "sites": [["Fe", "8c", 0.25, 0.25, 0.25], ["V", "4a", 0, 0, 0], ["Si", "4b", 0.5, 0.5, 0.5]], "relaxed_in": "r²SCAN", "starting_structure": "a calculated one from the Materials Project"}, "ground_state": {"method": "r²SCAN", "program": "dft", "energy_above_hull_meV_per_atom": 0}, "notes_on_the_results": {"notes": ["By their coarse meshes of k-points, the list's energies can be several meV off.", "Spins are opposed in 1/3 of the Fe–Fe pairs at 2.81 Å and in 2/3 at 3.98 Å. The spins form alternating (100) layers, 2.8 Å apart.", "This is the lowest state found from 13 collinear starts. The list's distances and energies, per Fe, are from rougher runs with fewer k-points, on the structure relaxed from parallel spins. With the two compared states relaxed and with the full k-points, this state lies 98 meV per Fe below the state that parallel spins led to. Some spins of a parallel start turned over by themselves, so there is no relaxed parallel state to compare with. The list leaves out further states, from +9.4 up.", "In its magnetic order, a distortion strains the crystal by up to 2.4%, which is averaged out in the structure that is given."]}}